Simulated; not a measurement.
{"formula": "Fe3Ni6Zn", "space_group": "P2_1/m", "property": "orbital make-up of the electronic states", "method": {"name": "r²SCAN, with Löwdin's projections of the states", "program": "our DFT code", "known_error": "In our tests on 61 crystals, our DFT code and VASP agreed within 0.05 eV on a centre and 1 point on a share nine times in ten, but another choice of orbitals often changes a share by 10 to 60% of itself, and typically moves a centre by 0.1 eV, or by 0.3 for an early metal's d and 0.7 for a metal's p."}, "notes": ["Our DFT code projects the states on free atoms' orbitals, made orthogonal by Löwdin's method, and our own script averages over energy, so counts and shares are approximate.", "A shell's centre is the mean energy of the middle 80% of its filled states, over all its element's atoms, and its marks are the means around their 10% and 90% points. Its count includes its share of the bonds, so a formally empty shell has one too.", "In our tests against measurement (in arXiv:1505.05245 and arXiv:2007.11150), r²SCAN put the d states of Zn and Cd 1.6 to 3.2 eV too high.", "Energies are from the Fermi level, and states are counted down to −12 eV, or −17 for Zn 3d. A shell may have gaps between its marks, so its centre is a mean and needn't be a level. Weight in a distant band can pull a mark far out, and the centre too.", "Densities of states are of both spins, and are converged to about 5%, except beside narrow peaks and in dips. Those at the Fermi level are averaged over about 0.1 eV, so beside a steep edge they take in its tail.", "The rest of the states lies in shells that aren't named, such as most elements' outer s, or in no orbital, as between the atoms. Most metals' empty p shells aren't projected on, so their neighbours' counts and shares take in part of that weight.", "The remaining notes are on the crystal's structure and ground state.", "r²SCAN puts the magnetic metals Cr, Fe and Co too low in energy beside many of their compounds, so one that has been made can seem unstable, most of all where that element is among its competing phases.", "r²SCAN can give a metal moments that are too large, or that the real one lacks, and can choose the wrong order."], "structure": {"cell": {"a": 7.845, "b": 3.562, "c": 7.975, "beta": 91.14}, "sites": [["Fe", "2e", 0.0536, 0.25, 0.4018], ["Fe", "2e", 0.2499, 0.25, 0.9974], ["Fe", "2e", 0.8494, 0.25, 0.7944], ["Ni", "2e", 0.1474, 0.25, 0.7032], ["Ni", "2e", 0.3519, 0.25, 0.297], ["Ni", "2e", 0.5506, 0.25, 0.9033], ["Ni", "2e", 0.6545, 0.25, 0.191], ["Ni", "2e", 0.7512, 0.25, 0.4941], ["Ni", "2e", 0.9503, 0.25, 0.0997], ["Zn", "2e", 0.4471, 0.25, 0.6069]], "relaxed_in": "r²SCAN", "starting_structure": "a calculated one from the Alexandria database"}, "values": {"filled_shells": {"Fe 3d": {"electrons_per_atom": 6.7, "centre_eV": -3.2, "lower_mark_eV": -5.1, "upper_mark_eV": -1.0}, "Ni 3d": {"electrons_per_atom": 8.9, "centre_eV": -2.23, "lower_mark_eV": -4.1, "upper_mark_eV": -0.9}, "Zn 3d": {"electrons_per_atom": 10.0, "centre_eV": -7.48, "lower_mark_eV": -7.8, "upper_mark_eV": -6.7}}, "states_at_the_fermi_level_per_eV_per_atom": 0.59, "mean_states_per_eV_per_atom_in_ranges_from_the_fermi_level": {"−1.5 to 0 eV": 1.43, "−0.3 to 0 eV": 0.55, "0 to 0.3 eV": 0.65, "0 to 1.5 eV": 0.7}, "shares_at_the_fermi_level_percent": {"Ni 3d": 51, "Fe 3d": 30, "the rest": 18}, "states_at_the_fermi_level_per_eV_per_atom_of_its_element": {"Fe 3d": 0.6, "Ni 3d": 0.5, "Zn 3d": 0.013}}, "ground_state": {"method": "r²SCAN", "program": "our DFT code", "energy_above_hull_meV_per_atom": 34, "magnetic_order": "ferromagnetic"}, "notes_on_the_results": {"notes": ["Within 1.5 eV of the Fermi level the density of states, per eV and atom and averaged over about 0.1 eV, is highest (2.77) at −1.30 eV. Within 1.5 eV of the Fermi level it is lowest (0.50) at −0.15 eV."]}, "run_times": {"this_property": ["Our DFT code, r²SCAN single point with density of states (20 atoms, 250 k-points, 1,458-point k-mesh for the density of states, spin-polarised): 4.4 min on 16 vCPUs (AMD EPYC)."]}}